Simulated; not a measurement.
{"fragment": "CHNH", "formula": "CH2N", "face": "θ-CuAl₂(101)", "about": "Part of a network of reactions for the thermal atomic layer deposition of CuAl2 on itself. The slab was cut from the crystal at rev-vdW-DF2's lattice (a = 6.044, c = 4.870 Å), and is 6.3 Å thick, with its lowest 42% of atoms held and Al and Cu outermost. In rev-vdW-DF2 its surface energy is 20% above that of the lowest face that was tried, (001), at chemical potentials midway between those of the film's equilibria with its two neighbouring solids. In rev-vdW-DF2's tests of this slab with Cl, CO and an adatom, a finer k-mesh than the energies' moved an energy of adsorption by up to 0.03 eV (2.5%), a wider cell (where the site was the same) by 0.01 eV (1.1%), and more held layers by 0.11 eV (10.4%), where the percentages are of those energies' mean size. By rev-vdW-DF2's static energies this ending would take up more Al even at the film's Al-poor limit, so a lone fragment here binds to a face that would probably be partly covered. The film is taken to be this form of the crystal, though it may grow in another, or be amorphous.", "method": "Plane-wave PAW DFT. rev-vdW-DF2 made the structures and vibrations, from starts that learned potentials proposed, and r²SCAN+rVV10, optB88-vdW and RPBE are single points on those structures. optB88-vdW is close kin to rev-vdW-DF2, so their agreement shows little, and RPBE has no dispersion, so it binds large fragments too weakly. A star marks what is adsorbed. Each fragment is alone in its cell on a clean face, where a film that grows is crowded and rough. Energies are electronic, with no zero-point energy unless they say so. The slab is Al48Cu24, with its lowest 30 atoms held, in a cell of 1.41 nm² by 22.5 Å, with a dipole correction. Its k-mesh is 2×2 shifted for structures and 3×3 shifted for energies, which are extrapolated from a Gaussian smearing of 0.2 eV. Each energy had a search for lower electronic states. rev-vdW-DF2's also tested for a magnet, and the other methods have spin only where it found one. Free molecules and solids were relaxed in rev-vdW-DF2 too, in cells and meshes of their own, and each method has one cutoff for them and the slab. Atoms count as bonded within 1.22 times the sum of their covalent radii plus 0.1 Å, and hollows of different stacking aren't told apart. Wavenumbers are with the slab held still, so by the reduced mass the stretch of a bond to one of its atoms is too low, by up to about half where that atom is much the lighter.", "search": "The learned potential PET-MAD relaxed 40 starts, which were made by docking it at random sites. It then tried 16 changes to the lowest. Another learned potential relaxed 96 more starts. DFT relaxed 5 of the proposed structures.", "known_errors": ["Against 9 binding energies of H, O and small molecules on Ru, Rh and Ir, derived from measurements, the mean absolute error was 0.33 eV (29% of the mean size) in rev-vdW-DF2, 0.49 (43%) in r²SCAN+rVV10, 0.33 (29%) in optB88-vdW and 0.29 (25%) in RPBE. In rev-vdW-DF2, all of them were too strong. RPBE's error is mostly that of NH₃ and two alkanes, which it binds too weakly or not at all. In rev-vdW-DF2, 7 differences between them of over 0.2 eV (0.61 on average) were 25% off, and 100% had the right sign. So rev-vdW-DF2 missed our pass mark (0.2 eV and 25%, with differences under 50% off and 85% right in sign). Trends between faces are barely tested. No measured case had a halogen, a precursor or a large ligand, or was on Mo or a compound.", "A random 75 early fragments were searched again, about three times as hard and from another seed. In rev-vdW-DF2 that found a state over 0.1 eV lower (3% of a mean formation energy) in 6 of them, by at most 0.8 eV. The larger ones among them had had about 50 to 65 starts on PET-MAD, where later ones have 112."], "formation_energy_eV": {"reaction": "CH4(g) + NH3(g) → CHNH* + 2.5 H2(g)", "rev-vdW-DF2": 1.4, "r²SCAN+rVV10": 1.48, "optB88-vdW": 1.32, "RPBE": 2.07, "range": "0.75 eV, 48% of their mean size (0.16 eV without RPBE)", "signs": "agree"}, "in_rev-vdW-DF2": {"bonded": "C to 1 Al and 1 Cu; N to 1 Al and 1 Cu", "bonds_to_the_slab_Å": {"C1–Al(s)": [2.01], "C1–Cu(s)": [2.15], "N3–Al(s)": [1.91], "N3–Cu(s)": [2.33]}, "own_bonds_Å": {"C1–H2": 1.1, "C1–N3": 1.37, "N3–H4": 1.03}, "bader_charge_e": -1.2, "bader_charges_e": {"C1": -0.22, "H2": 0.03, "N3": -1.38, "H4": 0.37}, "work_function_eV": {"clean": 4.6, "with_it": 4.22}, "d_band_centre_of_the_bonded_atoms_when_clean_eV": -3.3, "largest_move_of_a_slab_atom_Å": 0.33, "wavenumbers_cm-1": "134 265 313 403 525 634 862 1135 1194 1337 2973 3340", "poses_and_their_eV_above_it_on_the_structures_mesh": [["C to 1 Al and 1 Cu; N to 1 Al and 1 Cu", 0.0], ["C to 1 Al and 1 Cu; N to 1 Al and 1 Cu", 0.06], ["C to 1 Cu; N to 1 Al", 0.2], ["C to 1 Al and 1 Cu; N to 1 Al", 0.34], ["C to 2 Al and 1 Cu; N to 2 Al", 0.39]], "structure_Å": "C1 0.00 0.00 1.15; H2 0.45 -0.47 2.04; N3 -1.29 0.41 1.30; H4 -1.72 0.21 2.22; Al(s) 1.03 0.51 -0.51; Cu(s) -0.98 -1.27 -0.28; Al(s) -2.23 1.28 -0.12"}, "run_times": ["a search for a fragment's poses with the learned potential PET-MAD (76 atoms): 179 s on 16 vCPUs (Intel Xeon).", "relaxations with a learned potential, and not DFT (76 atoms): 11 s on one shared H100.", "rev-vdW-DF2 relaxation of a slab, 6 runs (72 to 76 atoms): 42 to 260 s each on 16 vCPUs (AMD EPYC, Intel Xeon).", "rev-vdW-DF2 single point on a slab, with a search for lower electronic states, 3 runs (72 to 76 atoms): 18 to 290 s each on 16 vCPUs (AMD EPYC, Intel Xeon).", "r²SCAN+rVV10 single point on a slab, with a search for lower electronic states, 2 runs (72 to 76 atoms): 152 to 306 s each on 16 vCPUs (Intel Xeon).", "optB88-vdW single point on a slab, with a search for lower electronic states, 2 runs (72 to 76 atoms): 28 to 83 s each on 16 vCPUs (AMD EPYC, Intel Xeon).", "RPBE single point on a slab, with a search for lower electronic states, 2 runs (72 to 76 atoms): 21 to 111 s each on 16 vCPUs (AMD EPYC, Intel Xeon).", "rev-vdW-DF2 force constants of an adsorbate by finite differences in the DFT code (76 atoms): 430 s on 16 vCPUs (AMD EPYC)."]}